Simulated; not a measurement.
{"formula": "DyPt8P2", "space_group": "C2/m", "property": "Bader charges", "method": {"name": "r²SCAN, with Bader's analysis of the density", "program": "our DFT code", "known_error": "In our tests on ten compounds of lanthanides with 4f in the core, our DFT code's charge on the lanthanide was 0.03 to 0.08 e higher than VASP's, and no other element's differed by more."}, "notes": ["Sites are numbered by element in the order of the structure's list, and are given only where an element's atoms differ by 0.05 e or more.", "A Bader charge is not an oxidation state: in a salt it's usually smaller, and in an alloy it also counts how the atoms share the space.", "Our own script averages the atoms' charges, and gives any maximum of the density on a bond between two like atoms of a non-metal or metalloid to those atoms.", "Electrons between the atoms, as in an electride, count as an atom's unless the density has a maximum there.", "The values leave out spin–orbit coupling.", "The remaining notes are on the crystal's structure and ground state.", "Dy is calculated as trivalent, with its 4f electrons held in the core, so their moment and levels are left out. Its PAW file is pslibrary's, regenerated with an added f projector that was set by agreement with VASP.", "The ground state's values with spin–orbit coupling are our DFT code's without it, plus the changes that VASP finds in r²SCAN, since our DFT code can't add it with our PAW files that hold 4f electrons in the core."], "values": {"mean_charges_e": {"Dy": 1.88, "Pt": -0.34, "P": 0.41}, "charges_of_unlike_sites_e": {"Pt1": -0.3, "Pt2": -0.49, "Pt3": -0.31, "Pt4": -0.25}, "mean_basin_volumes_Å3": {"Dy": 15.1, "Pt": 17.6, "P": 11.1}}, "structure": {"cell": {"a": 11.897, "b": 4.015, "c": 9.368, "beta": 127.23}, "sites": [["Dy", "2a", 0, 0, 0], ["Pt", "4i", 0.0238, 0, 0.3695], ["Pt", "4i", 0.2807, 0, 0.9164], ["Pt", "4i", 0.3226, 0, 0.6542], ["Pt", "4i", 0.3329, 0, 0.3464], ["P", "4i", 0.4422, 0, 0.2102]], "relaxed_in": "r²SCAN", "starting_structure": "a calculated one from the Materials Project"}, "ground_state": {"method": "r²SCAN", "program": "our DFT code", "energy_above_hull_meV_per_atom": 0, "magnetic_order_without_4f_moments": "none"}, "run_times": {"this_property": ["Our DFT code, r²SCAN single point with Bader charges (11 atoms, 540 k-points): 23 s on 16 vCPUs (AMD EPYC)."]}}